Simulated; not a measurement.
{"formula": "ErPdTl", "space_group": "P-62m", "property": "phonon spectrum", "method": {"name": "harmonic phonons by finite displacements in r²SCAN", "program": "Our DFT code for the forces and phonopy 4.13 for the interpolation, with our own scripts for the force constants and sums", "known_error": "In our tests on crystals that r²SCAN makes metals without moments, the entropy at 298 K was typically 2% from the measured one and at worst 13% too low (13 crystals), the highest optical frequency at Γ, without any longitudinal shift, typically 4% and at worst 14% (14), and the zone's boundary wasn't tested."}, "notes": ["The force constants are from frozen waves at 6 distinct wavevectors, on a superlattice that is at least 14 Å across.", "The electrons are smeared by 0.15 eV, which weakens any anomaly that comes from the Fermi surface.", "The sums over the modes are given whether or not the crystal survives to each temperature, and leave out anharmonicity, thermal expansion and the electrons' part.", "The sums also lack the part of the 4f electrons that are held in the core.", "The k-points can move a metal's low modes far: in our tests a denser mesh raised one by half in one metal, and made a large imaginary one real in another.", "An instability that the Fermi surface causes between the calculated wavevectors could be missed, as could a weak one to a uniform strain.", "The Debye temperature is that of a Debye spectrum with the same mean frequency, and can lie far from the usual one, which rests on the sound waves.", "The dispersion's lines are in the reciprocal axes of the conventional cell, and run from Γ up to the wave that doubles the primitive cell. A point with * is interpolated, which is least sure for the lowest branches, and can make a real mode imaginary.", "The vibrations are calculated without spin–orbit coupling, which can shift them with such heavy atoms.", "Our tests of these vibrations against measurement had no crystal with a partly filled 4f shell in the core.", "The remaining notes are on the crystal's structure and ground state.", "Er is calculated as trivalent, with its 4f electrons held in the core, so their moment and levels are left out. Its PAW file is pslibrary's, regenerated with an added f projector that was set by agreement with VASP.", "The ground state's values with spin–orbit coupling are our DFT code's without it, plus the changes that VASP finds in r²SCAN, since our DFT code can't add it with our PAW files that hold 4f electrons in the core."], "caution": "The crystal's structure or ground state is in some doubt; see the notes after the results.", "structure": {"cell": {"a": 7.827, "c": 3.647}, "sites": [["Er", "3f", 0.3995, 0, 0], ["Pd", "1a", 0, 0, 0], ["Pd", "2d", "1/3", "2/3", 0.5], ["Tl", "3g", 0.7278, 0, 0.5]], "relaxed_in": "r²SCAN", "starting_structure": "a measured one from the Crystallography Open Database"}, "values": {"has_imaginary_modes": false, "highest_frequency_cm-1": 159, "optical_frequencies_at_gamma_cm-1": [55, 62, 62, 66, 69, 69, 72, 72, 75, 81, 81, 98, 104, 104, 108, 118, 121, 121, 130, 132, 132, 143, 143, 144], "frequencies_at_zone_boundary_cm-1": {"M": [31, 39, 40, 50, 50, 63, 64, 70, 76, 77, 78, 82, 84, 86, 87, 96, 99, 101, 104, 105, 125, 129, 131, 136, 144, 144, 146], "L": [36, 41, 47, 52, 64, 65, 66, 70, 73, 74, 81, 83, 85, 89, 97, 98, 108, 109, 121, 123, 123, 128, 131, 132, 133, 136, 159], "A": [42, 45, 45, 54, 67, 67, 71, 71, 76, 85, 85, 87, 88, 89, 94, 94, 96, 108, 108, 119, 126, 126, 137, 137, 138, 138, 157]}, "dispersion_cm-1": {"(ζ, 0, 0)": {"ζ = 0": [0, 0, 0, 55, 62, 62, 66, 69, 69, 72, 72, 75, 81, 81, 98, 104, 104, 108, 118, 121, 121, 130, 132, 132, 143, 143, 144], "ζ = 1/4*": [18, 23, 41, 50, 53, 62, 65, 66, 71, 74, 76, 79, 82, 83, 99, 99, 100, 107, 108, 113, 124, 130, 132, 134, 143, 144, 145], "ζ = 1/2": [31, 39, 40, 50, 50, 63, 64, 70, 76, 77, 78, 82, 84, 86, 87, 96, 99, 101, 104, 105, 125, 129, 131, 136, 144, 144, 146]}, "(ζ, ζ, 0)": {"ζ = 0": [0, 0, 0, 55, 62, 62, 66, 69, 69, 72, 72, 75, 81, 81, 98, 104, 104, 108, 118, 121, 121, 130, 132, 132, 143, 143, 144], "ζ = 1/3*": [39, 39, 44, 44, 54, 54, 69, 69, 77, 80, 80, 82, 82, 86, 86, 96, 96, 100, 103, 103, 127, 127, 130, 136, 143, 145, 145], "ζ = 1/2": [31, 39, 40, 50, 50, 63, 64, 70, 76, 77, 78, 82, 84, 86, 87, 96, 99, 101, 104, 105, 125, 129, 131, 136, 144, 144, 146]}, "(0, 0, ζ)": {"ζ = 0": [0, 0, 0, 55, 62, 62, 66, 69, 69, 72, 72, 75, 81, 81, 98, 104, 104, 108, 118, 121, 121, 130, 132, 132, 143, 143, 144], "ζ = 1/4": [41, 41, 50, 55, 55, 57, 70, 70, 72, 81, 81, 81, 84, 95, 95, 104, 104, 105, 110, 117, 126, 126, 130, 130, 142, 142, 156], "ζ = 1/2": [42, 45, 45, 54, 67, 67, 71, 71, 76, 85, 85, 87, 88, 89, 94, 94, 96, 108, 108, 119, 126, 126, 137, 137, 138, 138, 157]}}, "density_of_states": {"bin_width_cm-1": 10, "percent_of_modes": [0, 0, 1, 3, 7, 7, 9, 12, 11, 8, 11, 4, 9, 10, 5, 3]}, "mean_frequency_cm-1": 92, "mean_frequency_by_element_cm-1": {"Er": 84, "Pd": 108, "Tl": 85}, "debye_temperature_of_the_mean_frequency_K": 177, "widest_gap_cm-1": 0, "zero_point_energy_meV_per_atom": 17.2, "vibrational_free_energy_meV_per_atom": {"50 K": 16, "100 K": 8, "200 K": -24, "298 K": -67, "600 K": -245, "1000 K": -540}, "vibrational_entropy_J_per_K_mol_atoms": {"50 K": 8.9, "100 K": 21.6, "200 K": 37.5, "298 K": 47.2, "600 K": 64.4, "1000 K": 77.1}, "isochoric_heat_capacity_J_per_K_mol_atoms": {"50 K": 14.4, "100 K": 21.3, "200 K": 23.9, "298 K": 24.5, "600 K": 24.8, "1000 K": 24.9}, "isochoric_specific_heat_at_298_K_J_per_g_K": 0.154, "mean_on_site_force_constant_N_per_m": {"Er": 76, "Pd": 80, "Tl": 101}, "rms_displacement_along_one_axis_at_298_K_Å": {"Er": 0.098, "Pd": 0.1, "Tl": 0.095}, "rms_displacement_along_one_axis_at_0_K_Å": {"Er": 0.037, "Pd": 0.041, "Tl": 0.034}, "rms_displacement_by_axis_at_298_K_Å": {"Er": {"c": 0.086, "perpendicular to c": 0.104}, "Pd": {"c": 0.112, "perpendicular to c": 0.094}, "Tl": {"c": 0.103, "perpendicular to c": 0.091}}}, "ground_state": {"method": "r²SCAN", "program": "our DFT code", "energy_above_hull_meV_per_atom": 0, "magnetic_order_without_4f_moments": "none"}, "notes_on_the_results": {"notes": ["The zone's boundary is listed only where a wave doubles the cell. The softest mode there has 46% of its kinetic energy on Tl, 37% on Er and 18% on Pd, and moves the atoms mostly perpendicular to c.", "The spectrum has no gap wider than 6 cm⁻¹.", "The remaining notes are on the crystal's structure and ground state.", "Learned potentials relaxed some other structures of this formula and put them higher, and DFT didn't calculate them, so one may still be lower."]}, "run_times": {"this_property": ["Our DFT code, r²SCAN single point (9 atoms, 768 k-points): 1.9 min on 4 vCPUs (Intel Xeon).", "Our DFT code, r²SCAN single point, 39 runs: from 29 s (9 atoms, 768 k-points) to 16 min (36 atoms, 192 k-points) on 16 vCPUs, summing to 2.5 h.", "phonopy, phonon spectrum and thermal properties from given force constants (9 atoms): 2 s on 4 vCPUs (AMD EPYC).", "phonopy, phonon density of states from given force constants (9 atoms): 2 s on 4 vCPUs (AMD EPYC).", "phonopy, phonon dispersion from given force constants (9 atoms): 2 s on 4 vCPUs (AMD EPYC).", "Together these used 40 vCPU-hours."]}}